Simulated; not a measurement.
{"formula": "Sr3(PO4)2", "space_group": "R-3m", "property": "point defect", "of": {"defect": "Y on Sr's site", "site": ["Sr", "3a", 0, 0, 0]}, "method": {"name": "HSE06 supercell at one k-point, with the atoms held where r²SCAN left them after a search in PBEsol, and corrected for its size", "program": "VASP 6.6.1, with our DFT code for the band gap and the permittivities, and pydefect 0.10.1 for the correction", "known_error": "Twenty donors' levels were 0.13 eV from measured ones on average, but the eight deeper than 0.1 eV were 0.3 off and the worst 1.2."}, "notes": ["This Y has its usual valence at a charge of +1, so at −1 and −3 the last electrons may be trapped on the host's atoms beside it. Only the nearest neighbours are listed, so longer bonds may be left out.", "The remaining notes are on the crystal's structure and ground state.", "The gap in r²SCAN is typically 20 to 30% too narrow, by our tests."], "caution": "Some of these results are doubtful; see the notes after them.", "values": {"host_band_gap_eV": 7.44, "stable_charges": [1, -1, -3], "transition_levels": [{"charges": "+1/-1", "above_valence_band_eV": 6.16, "below_conduction_band_eV": 1.27}, {"charges": "-1/-3", "above_valence_band_eV": 6.58, "below_conduction_band_eV": 0.86}]}, "structure": {"cell": {"a": 5.391, "c": 19.821}, "sites": [["Sr", "3a", 0, 0, 0], ["Sr", "6c", 0, 0, 0.2066], ["P", "6c", 0, 0, 0.4067], ["O", "6c", 0, 0, 0.3294], ["O", "18h", 0.156, 0.844, 0.5668]], "relaxed_in": "r²SCAN", "starting_structure": "a measured one from the Crystallography Open Database"}, "ground_state": {"method": "r²SCAN", "program": "our DFT code", "energy_above_hull_meV_per_atom": 0, "magnetic_order": "none"}, "notes_on_the_results": {"notes": ["Charges from +1 to −3 were calculated, in a supercell of 78 atoms whose images lie 10.6 Å apart. There, at one mean-value k-point, away from Γ, VASP relaxed 22 defect structures with PBEsol, and then, with r²SCAN, the best at each charge that the defect held. A relaxation stops, often at its first step in the second functional, once it is predicted to gain under 4 meV more in the first or 8 meV in the second, and that gain is counted. One that runs out of steps may have up to 50 meV left. The size correction (after Kumagai and Oba) uses a static permittivity of 8.3 to 19.8 by axis. Of two sites it is on the one that is lowest at a charge of +1, by 0.40 eV in PBEsol. Its other charges were started only there, and on another site its levels may differ.", "VASP then ran HSE06 on five of the defect's structures and on the perfect cell, with the atoms held. Those are the states that were stable in r²SCAN or might become so, and the hybrid hasn't tested any other charge. The valence-band top is the perfect cell's highest level, moved by r²SCAN's step from its k-point to the true top, and the gap of 7.4 eV is HSE06's by our DFT code.", "As the Fermi level rises through the gap, the defect's charge goes from +1 to −1, then −3. (+1/−1) lies 6.16 eV above the valence-band top and 1.27 eV below the conduction-band bottom. It takes more than one electron at once (negative U), and there the charge 0 lies 0.38 eV higher. (−1/−3) lies 6.58 eV above the valence-band top and 0.86 eV below the conduction-band bottom. It takes more than one electron at once (negative U), and there the charge −2 lies 0.25 eV higher.", "Counting from the valence-band top, the study from r²SCAN's energies, in the same gap, has (+1/−1) at 6.14 eV; (−1/−3) at 6.55 eV.", "At a charge of +1, it has 10 O at 2.38 to 3.24 Å, where Sr had 12 O at 2.58 to 3.11 Å (of which 2 O are now 3.64 Å away), and lies 0.3 Å off the site. At a charge of −1, it has 7 O at 2.12 to 3.12 Å, where Sr had 12 O at 2.58 to 3.11 Å (of which 5 O are now 2.93 to 3.80 Å away), and lies 0.5 Å off the site, and one O atom has moved 1.0 Å away from the defect's site. At a charge of −3, it has 8 O at 2.19 to 3.21 Å, where Sr had 12 O at 2.58 to 3.11 Å (of which 4 O are now 3.59 to 4.00 Å away), and lies 0.4 Å off the site, and 2 O atoms have moved 1.1 to 1.2 Å off their sites.", "HSE06 often makes so wide a gap too narrow, by a few tenths of an eV or, in the widest, by over 2 eV, so levels may lie further from one edge or both than is given, and one just inside the true gap may be missed."]}, "run_times": {"this_property": ["Our DFT code, r²SCAN single point (13 atoms, 108 k-points): 6 s on 4 vCPUs (AMD EPYC).", "Our DFT code, HSE06 single point with band energies (13 atoms, 36 k-points, bands at 3 k-points): 30 s on 16 vCPUs (AMD EPYC).", "Our DFT code, r²SCAN single point with band energies (13 atoms, 128 k-points, bands at 4 k-points): 10 s on 4 vCPUs (AMD EPYC).", "Our DFT code, r²SCAN DFPT Γ-point phonons, permittivity and Born charges with their ground state (13 atoms, 108 k-points, further k-points of its own for the field's response): 18 s on 16 vCPUs (AMD EPYC).", "pydefect, finite-size charge corrections, 28 runs: 2 to 3 s each on 4 vCPUs (AMD EPYC), summing to 71 s.", "Its runs, timed or not, include those on the perfect crystal, and the semilocal search for the defect's structures."]}}